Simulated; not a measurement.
{"formula": "ScGaTe3", "space_group": "Pnma", "property": "electronic permittivity and Born charges", "method": {"name": "HSE06 perturbation theory, with the ions held, on the structure from r²SCAN+rVV10", "program": "dft", "known_error": "In our tests of HSE06 on 19 crystals without moments, the electronic permittivity was typically 2% from the measured one, and at worst 35% too low."}, "notes": ["The structure's stability wasn't tested in HSE06.", "The values leave out spin–orbit coupling.", "The remaining notes are on the crystal's structure and ground state.", "Without spin–orbit coupling, a narrow gap in r²SCAN+rVV10 of a compound of Sb, Te, Hg or Tl can be too wide as well as too narrow.", "With spin–orbit coupling a gap in r²SCAN+rVV10 is usually too narrow, so it needn't be nearer the real one than the gap without."], "caution": "Some of these results are doubtful; see the notes after them.", "structure": {"cell": {"a": 11.172, "b": 4.126, "c": 13.683}, "sites": [["Sc", "4c", 0.1053, 0.25, 0.1196], ["Ga", "4c", 0.2724, 0.25, 0.7938], ["Te", "4c", 0.0811, 0.25, 0.9031], ["Te", "4c", 0.0866, 0.25, 0.3337], ["Te", "4c", 0.2138, 0.25, 0.6093]], "relaxed_in": "r²SCAN+rVV10", "starting_structure": "a guess, made by putting other elements into another crystal's structure, and relaxing or resizing it with learned potentials"}, "values": {"electronic_permittivity": null, "refractive_index": null, "principal_refractive_indices": null, "birefringence": null, "reflectance_below_the_gap": null, "electronic_polarisability_Å3_per_formula_unit": null, "electronic_permittivity_tensor": null, "born_charges_e": null}, "ground_state": {"method": "r²SCAN+rVV10", "program": "dft", "energy_above_hull_meV_per_atom": 0, "magnetic_order": "none"}, "notes_on_the_results": {"notes": ["Those differ slightly, which adds to the error of any difference between the runs, and can by itself fail a check.", "The numbers that follow are only as calculated, and are too unsure to count as results. The response to a field didn't converge with the k-points of our usual mesh, and no finer one was run.", "Electronic permittivity ε∞, with the ions held: 7.69 along a, 8.65 along b and 7.55 along c, with a mean of 7.96. Well below the gap and above the vibrations, the mean gives a refractive index of 2.822, and the birefringence is 0.193.", "Born charges in e, as means over directions: Sc +3.21 (principal values +1.59, +3.87 and +4.17), Ga +2.31 (principal values +0.99, +2.59 and +3.35), Te1 −2.21 (principal values −2.62, −2.04 and −1.95), Te2 −1.52 (principal values −2.18, −1.93 and −0.45), Te3 −1.79 (principal values −2.54, −1.91 and −0.94).", "Where the gap without exact exchange is narrow or closed, as it is here, HSE06's electronic permittivity can be far off.", "The remaining notes are on the crystal's structure and ground state.", "The ground state's band edges weren't searched for again with spin–orbit coupling, so its gap with that may be too wide."]}, "run_times": {"this_property": ["HSE06 single point (20 atoms, 12 k-points): 42 s on 16 vCPUs (Intel Xeon).", "HSE06 DFPT permittivity and Born charges with their ground state (20 atoms, 12 k-points): 38 min on 32 vCPUs (Intel Xeon).", "r²SCAN DFPT permittivity and Born charges with their ground state (20 atoms, 12 k-points): 6.5 min on 16 vCPUs (Intel Xeon).", "r²SCAN DFPT permittivity and Born charges with their ground state (20 atoms, 40 k-points, 260-point k-mesh for the density and further k-points of its own for the field's response): 20 min on 16 vCPUs (Intel Xeon).", "Together these used 28 vCPU-hours."]}}